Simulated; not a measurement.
{"formula": "Cu2VO3(PO4)", "space_group": "Cm", "property": "magnetic ordering temperature, exchange couplings and magnons", "method": {"name": "r²SCAN+U (U = 3 eV on Cu and 1 eV on V) fit to collinear orders' energies, with a classical Monte Carlo", "program": "The DFT code and UppASD 6.0.2", "known_error": "Our tests had too few crystals with such spins to give its error."}, "notes": ["These values belong to the calculated collinear order, which may well not be the real one, and another order would have others.", "The couplings are from the energies of collinear orders, with the relaxed crystal held. 22 runs were made, in cells of up to 22 atoms. The k-meshes have 36 to 80 points.", "Without a U, this fit gave KCuF₃ five times its measured temperature, so with spins on Cu its temperatures may be far too high.", "The model leaves out anisotropy, which can hold a collinear order against a small gain.", "The Curie–Weiss temperature is much rougher than an ordering temperature, and can have the wrong sign where couplings compete.", "A coupling's neighbours are the number of such pairs that an atom of its first site has, on average.", "With the same couplings, quantum spins S would have mean-field and Curie–Weiss temperatures (S + 1)/S times as large as these classical ones.", "With a U the couplings and magnons may still be too strong. Classical spins order too low, which can hide that in the temperature.", "The remaining notes are on the crystal's structure and ground state.", "In our tests on ten oxides and oxychlorides of divalent Cu, the gap in r²SCAN with a U missed measured ones by 0.4 eV on average, and was from 1.0 too narrow to 0.4 too wide.", "r²SCAN+U can choose the wrong magnetic order, or give one to a crystal that really has none."], "caution": "Some of these results are doubtful; see the notes after them.", "structure": {"cell": {"a": 7.196, "b": 8.136, "c": 4.819, "beta": 111.37}, "sites": [["Cu", "4b", 0, 0.1844, 0], ["V", "2a", 0.3041, 0, 0.599], ["P", "2a", 0.7054, 0, 0.4124], ["O", "2a", 0.1121, 0, 0.2553], ["O", "2a", 0.5271, 0, 0.5253], ["O", "2a", 0.895, 0, 0.7033], ["O", "4b", 0.1982, 0.3442, 0.2354], ["O", "4b", 0.2937, 0.1659, 0.7965]], "relaxed_in": "r²SCAN+U (U = 3 eV on Cu and 1 eV on V)", "starting_structure": "a calculated one from the Open Quantum Materials Database"}, "values": {"neel_temperature_K": null, "mean_field_temperature_K": null, "curie_weiss_temperature_K": -15, "model_keeps_the_order": false, "magnon_bandwidth_meV": null, "mean_spins_with_what_they_induce_μB": {"Cu": 1.0}, "chief_couplings": [{"pair": "Cu–Cu", "distance_Å": 3.0, "neighbours": 1, "spins": "opposed", "J_meV": -1.07}, {"pair": "Cu–Cu", "distance_Å": 3.75, "neighbours": 2, "spins": "opposed", "J_meV": -0.1}, {"pair": "Cu–Cu", "distance_Å": 4.82, "neighbours": 2, "spins": "opposed", "J_meV": 0.06}, {"pair": "Cu–Cu", "distance_Å": 4.97, "neighbours": 2, "spins": "parallel", "J_meV": 0.2}, {"pair": "Cu–Cu", "distance_Å": 5.14, "neighbours": 1, "spins": "opposed", "J_meV": 0.65}, {"pair": "Cu–Cu", "distance_Å": 5.43, "neighbours": 2, "spins": "parallel", "J_meV": 0.04}, {"pair": "Cu–Cu", "distance_Å": 5.43, "neighbours": 2, "spins": "parallel", "J_meV": -0.02}, {"pair": "Cu–Cu", "distance_Å": 5.68, "neighbours": 2, "spins": "parallel", "J_meV": 0.01}, {"pair": "Cu–Cu", "distance_Å": 6.33, "neighbours": 2, "spins": "opposed", "J_meV": -2.15}, {"pair": "Cu–Cu", "distance_Å": 6.33, "neighbours": 2, "spins": "opposed", "J_meV": 0.18}, {"pair": "Cu–Cu", "distance_Å": 7.05, "neighbours": 4, "spins": "half opposed", "J_meV": 0.0}]}, "ground_state": {"method": "r²SCAN+U", "program": "dft", "energy_above_hull_meV_per_atom": 12, "magnetic_order": "antiferromagnetic"}, "notes_on_the_results": {"notes": ["They are fitted to E = −Σ J e·e over pairs of unit vectors, so a positive J favours parallel spins. There are 13 couplings, out to 7.2 Å, which take in those of longer bonds. Of the couplings, 1 is too small to tell from none, and taken as none. The fit has no separate term for one bond within that reach. The fit misses the energies by 0.01 meV per spin, where those energies span 4.6 meV per spin.", "All of one atom's couplings add up to: Cu +4.85 meV. In such a sum each counts as positive where it favours this order. In the model, parallel spins lie 4.4 meV per spin above this order, with the structure held.", "Cooled in UppASD, the model ends in a spiral or canted state, 0.11 meV per spin below this order. That gain is 4.2% of the cooled state's energy. In that state the Cu–Cu pairs at 5.14 Å that are opposed in this order have a mean cosine of +0.33, and the Cu–Cu pairs at 6.33 Å that are opposed in this order have a mean cosine of +0.01.", "In a classical Monte Carlo (UppASD) the cooled state orders at 7.6 K, against 20 K in mean field. Since that state isn't the collinear order that was calculated, neither of its temperatures is given as a value.", "The remaining notes are on the crystal's structure and ground state.", "The crystal's relaxation moved far from the starting structure."]}, "run_times": {"this_property": ["r²SCAN+U single point, 11 runs (spin-polarised): from 22 s (11 atoms, 80 k-points) to 51 s (22 atoms, 45 k-points) on 4 vCPUs (AMD EPYC), summing to 7.7 min.", "r²SCAN+U single point, 11 runs (22 atoms, spin-polarised): from 16 s to 30 s (both of those: 40 k-points) on 16 vCPUs (AMD EPYC), summing to 3.9 min.", "UppASD, classical Heisenberg Monte Carlo temperature scan with the model's ground state (4 spins and 44 couplings per cell, supercells of some thousands of spins): 21 s on 16 vCPUs (Intel Xeon).", "Together these used 98 vCPU-minutes."]}}